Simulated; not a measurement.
{"formula": "WMnPd6", "space_group": "P4/mmm", "property": "magnetic ground state among collinear orders", "method": {"name": "r²SCAN", "program": "dft", "known_error": "On metals of V to Ni other than oxides and halides in our tests, it told rightly whether a magnet has a net moment or is an antiferromagnet in 82 of 96, made strong magnets' net moments 14% too large on average, and gave moments to 13 of 22 that have no magnetic order. Its competing phases and elements may have used any of our builds. Put on one zero, their energies agreed within 0.13 meV per atom in nine of ten, but about one magnetic run in fifty ended in another state."}, "notes": ["The moments are spins alone, and a site's is that within a sphere whose radius is about 0.4 of its atom's shortest bond.", "A label such as Pd2 counts that element's sites, in the structure's order.", "The values with spin–orbit coupling rest on a further run, with no atom moved and the spins started along c. All the others leave it out.", "The polarisation is averaged over about 0.1 eV.", "Moments that are too large can reverse the polarisation's sign, as they do in iron.", "In our tests r²SCAN made most magnetic metals' net moments too large, a few by over half. A weak moment can be several times too large, and even a large one may not be real."], "caution": "Some of these results are doubtful; see the notes after them.", "structure": {"cell": {"a": 3.9, "c": 7.83}, "sites": [["W", "1a", 0, 0, 0], ["Mn", "1b", 0, 0, 0.5], ["Pd", "1c", 0.5, 0.5, 0], ["Pd", "1d", 0.5, 0.5, 0.5], ["Pd", "4i", 0, 0.5, 0.2418]], "relaxed_in": "r²SCAN", "starting_structure": "a calculated one from the Alexandria database"}, "values": {"magnetic_order": "ferromagnetic", "kind_of_order_is_decided_in_this_method": true, "net_moment_μB_per_formula_unit": 5.15, "magnetisation_T": 0.5, "site_moments_μB": {"W": 0.26, "Mn": 4.3, "Pd2": 0.16, "Pd3": 0.07}, "spin_polarisation_at_fermi_level_percent": 41, "with_spin_orbit": {"sizes_of_spin_moments_μB": {"W": 0.22, "Mn": 4.3, "Pd": {"from": 0.03, "to": 0.16}}, "net_spin_moment_μB_per_formula_unit": 5.1}, "without_it_on_the_same_k_points": {"sizes_of_spin_moments_μB": {"W": 0.27, "Mn": 4.3, "Pd": {"from": 0.03, "to": 0.16}}, "net_spin_moment_μB_per_formula_unit": 5.19}, "list_of_orders": [{"order": "parallel spins", "energy_meV_per_magnetic_atom": 0}, {"order": "spins opposed in half of the Mn–Mn pairs at 3.90 Å, all at 5.51 Å and all at 7.83 Å", "energy_meV_per_magnetic_atom": 5.2}, {"order": "spins opposed in half of the Mn–Mn pairs at 3.90 Å, all at 5.51 Å and none at 7.83 Å", "energy_meV_per_magnetic_atom": 9.4}, {"order": "spins opposed in none of the Mn–Mn pairs at 3.90 Å, none at 5.51 Å and all at 7.83 Å", "energy_meV_per_magnetic_atom": 12.7}, {"order": "spins opposed in all of the Mn–Mn pairs at 3.90 Å, none at 5.51 Å and all at 7.83 Å", "energy_meV_per_magnetic_atom": 39}]}, "ground_state": {"method": "r²SCAN", "program": "dft", "energy_above_hull_meV_per_atom": 16}, "notes_on_the_results": {"notes": ["By their coarse meshes of k-points, the list's energies can be several meV off.", "This is the lowest state found from seven collinear starts. The list's distances and energies, per Mn, are from rougher runs with fewer k-points, on the structure relaxed from parallel spins. With the full k-points, and relaxed only where that promised a gain, the best other state lies 6.8 meV per Mn higher. The list leaves out further states, from +16.3 up."]}}